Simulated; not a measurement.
{"formula": "Zr6CuTe2", "space_group": "P-62m", "property": "surface energy and work function", "of": {"face": "(1 0 -1 0)", "termination": "Zr, with Te at 0.49 Å beneath it as cut"}, "method": {"name": "r²SCAN on a slab", "program": "dft", "known_error": "In our r²SCAN tests, work functions were 0.2 eV too low on average and up to 0.7 (37 faces of 16 crystals), and five elements' mean surface energies within 21% of measurement; compounds' are untested."}, "notes": ["The surface stress is rough: in our test on one face of a metal, it went from 0.8 to 1.9 N/m with the mesh and the thickness.", "The cut breaks 20.5 Zr–Te (2.98 to 3.00 Å) and 13.7 Zr–Zr (3.31 Å) bonds per nm², for the two new faces together.", "The slab is bare and stoichiometric. A learned potential (PET-OMat) chose its cut and starting positions, from which r²SCAN relaxed it. A reconstruction may have been missed, and no other thickness was tried.", "The values leave out spin–orbit coupling."], "structure": {"cell": {"a": 7.654, "c": 3.818}, "sites": [["Zr", "3f", 0.4078, 0, 0], ["Zr", "3g", 0.7604, 0, 0.5], ["Cu", "1a", 0, 0, 0], ["Te", "2d", "1/3", "2/3", 0.5]], "relaxed_in": "r²SCAN", "starting_structure": "a calculated one from the Alexandria database", "slab": {"atoms": 18, "thickness_A": 13.3, "surface_cell": {"a": 3.82, "b": 7.65, "gamma": 90.0}}}, "values": {"surface_energy_J_per_m2": 1.37, "work_function_eV": 3.6, "tensile_surface_stress_averaged_over_directions_N_per_m": 0.6, "outer_atoms_move_out_from_slab_middle_A": {"Zr": -0.35}}, "ground_state": {"method": "r²SCAN", "program": "dft", "energy_above_hull_meV_per_atom": 0, "magnetic_order": "none"}, "run_times": {"this_property": ["The learned potential PET-OMat, first guess at the structure, which DFT may not use (9 atoms): 9 s on 4 vCPUs (AMD EPYC).", "The learned potential PET-OMat, screening and relaxations of candidate slabs, 3 runs (at most 112 atoms): from 27 s (1 face) to 3.6 min (9 faces) on 16 vCPUs, summing to 5.1 min.", "r²SCAN relaxation in a fixed cell, 3 runs (cell with vacuum, 5 steps): from 26 s (18 atoms, 50 k-points) to 48 s (27 atoms, 30 k-points) on 16 vCPUs, summing to 1.7 min.", "r²SCAN single point, 3 runs (cell with vacuum): from 24 s (27 atoms, 64 k-points) to 52 s (27 atoms, 75 k-points) on 16 vCPUs, summing to 1.8 min.", "r²SCAN single point, 3 runs (9 atoms): from 26 s (1,088 k-points) to 87 s (1,200 k-points) on 4 vCPUs (AMD EPYC), summing to 3.3 min.", "Together these used 2.5 vCPU-hours.", "These runs were for 3 cuts of its faces together."]}}